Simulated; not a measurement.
{"formula": "Ni2ZrSn", "space_group": "Fm-3m", "property": "sound speeds, the Debye temperature, and rough estimates of the thermal conductivity", "method": {"name": "Christoffel's equation for sound, starting from the crystal as relaxed in vdW-DF-cx", "program": "VASP 6.6.1", "run_in": "vdW-DF-cx", "by_quantity": ["Debye temperature, longitudinal speed of sound, transverse speed of sound: vdW-DF-cx, from the elastic constants"], "in_general": "The elastic constants, from strained cells in the ground state's own method, give the speeds and the Debye temperature. Cahill's model gives the conductivity of a glass, and Slack's formula a rough one for the crystal, with no scattering calculated and the anharmonicity guessed from Poisson's ratio. In our test on 51 measured crystals, with r²SCAN's elastic constants, Slack's was typically off by a factor of 2.6, either way. The ground state's own program gives the stresses. Our own scripts fit the elastic constants to them, and apply the published formulas."}, "structure": {"cell": {"a": 6.241}, "sites": [["Ni", "8c", 0.25, 0.25, 0.25], ["Zr", "4a", 0, 0, 0], ["Sn", "4b", 0.5, 0.5, 0.5]], "relaxed_in": "vdW-DF-cx", "starting_structure": "a measured one from the Crystallography Open Database"}, "values": {"longitudinal_sound_speed_of_a_polycrystal_in_km/s": 5.1, "shear_sound_speed_of_a_polycrystal_in_km/s": 2.41, "Debye_mean_of_the_sound_speeds_in_km/s": 2.67, "highest_sound_speed_in_any_direction_in_km/s": 5.45, "lowest_sound_speed_in_any_direction_in_km/s": 1.79, "acoustic_impedance_of_a_polycrystal_in_MRayl": 45.6, "Debye_temperature_from_the_elastic_constants_in_K": 321, "least_lattice_thermal_conductivity_at_300_K_by_Cahill's_model_in_W/(m_K)": 0.81, "lattice_thermal_conductivity_at_300_K_by_Slack's_formula_in_W/(m_K)": null}, "notes_on_the_results": {"notes": ["Sound, from the elastic constants by VASP's vdW-DF-cx: in a polycrystal 5.10 km/s lengthwise and 2.41 in shear, from a bulk modulus of 163 GPa, a shear modulus of 51.8 GPa and a density of 8.94 g/cm³. Its acoustic impedance is 45.6 MRayl.", "The three waves' speeds in km/s are 4.74, 2.93 and 2.93 along a. Over all directions they range from 1.79 to 5.45.", "Debye temperature: 321 K, from a mean speed of 2.67 km/s, which is over the single crystal's directions and weights the slowest waves most.", "Cahill's model gives 0.81 W/(m K) at 300 K for the conductivity that its lattice would have as a glass, which is roughly the least that it could have.", "In vdW-DF-cx it is a metal, whose electrons carry and scatter heat, so Slack's estimate is left out."]}, "run_times": {"this_calculation": ["The learned potential PET-OMat, finite-difference Hessian to precondition DFT's relaxation, 2 runs (4 atoms): 8 to 9 s each on 4 vCPUs (Intel Xeon).", "VASP, vdW-DF-cx relaxation in a fixed cell for the elastic constants, 2 runs (4 atoms, 17×17×17 k-mesh, 2 steps): 5.8 to 8.6 min each on 16 vCPUs.", "Together these used 3.8 vCPU-hours."]}}